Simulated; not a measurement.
{"formula": "Sc4MgC2Sb", "space_group": "P-6m2", "property": "magnetic ground state among collinear orders", "method": {"name": "r²SCAN", "program": "dft", "known_error": "On metals with no moment on V to Ni or in an f shell in our tests, it told rightly whether a magnet has a net moment or is an antiferromagnet in 4 of 7, gave moments to 7 of 18 that have no magnetic order, and made weak magnets' moments several times too large. Its competing phases and elements may have used any of our builds. Put on one zero, their energies agreed within 0.13 meV per atom in nine of ten, but about one magnetic run in fifty ended in another state."}, "notes": ["The moments are spins alone, and a site's is that within a sphere whose radius is about 0.4 of its atom's shortest bond.", "A label such as Sc2 counts that element's sites, in the structure's order.", "The values leave out spin–orbit coupling."], "caution": "Some of these results are doubtful; see the notes after them.", "structure": {"cell": {"a": 3.37, "c": 15.26}, "sites": [["Sc", "2g", 0, 0, 0.3431], ["Sc", "2h", "1/3", "2/3", 0.1847], ["Mg", "1a", 0, 0, 0], ["C", "2i", "2/3", "1/3", 0.2652], ["Sb", "1d", "1/3", "2/3", 0.5]], "relaxed_in": "r²SCAN", "starting_structure": "a calculated one from the Open Quantum Materials Database"}, "values": {"magnetic_order": "antiferromagnetic", "kind_of_order_is_decided_in_this_method": true, "net_moment_μB_per_formula_unit": 0.0, "site_moments_μB": {"Sc2": [0.11, -0.11]}, "list_of_orders": [{"order": "the ground state's order", "energy_meV_per_magnetic_atom": -16.3}, {"order": "parallel spins", "energy_meV_per_magnetic_atom": 0}, {"order": "no moments", "energy_meV_per_magnetic_atom": 16.9}]}, "ground_state": {"method": "r²SCAN", "program": "dft", "energy_above_hull_meV_per_atom": 63}, "notes_on_the_results": {"notes": ["By their coarse meshes of k-points, the list's energies can be several meV off.", "Spins are parallel out to 3.37 Å, and opposed in all of the Sc2–Sc2 pairs at 5.64 Å and in none at 5.84 Å. The spins form alternating (001) layers, 5.6 to 9.6 Å apart. Only some starts reach its moments, and DFT often gives such a metal moments that the real one lacks, so this one's may not be real.", "This is the lowest state found from six collinear starts. The list's distances and energies, per magnetic atom, are from rougher runs with fewer k-points, on the structure relaxed from parallel spins. With the two compared states relaxed and with the full k-points, this state lies 17.8 meV per magnetic atom below parallel spins. Most of the moment lies outside the spheres of the atoms that count as magnetic, so these energies aren't couplings between those atoms' spins. The atoms that count as magnetic here are half of the Sc."]}}